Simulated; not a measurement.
{"case": "Mn in place of Al, Ga or In at the interface of In₀.₅Al₀.₅P on In₀.₅Ga₀.₅P(001)", "method": "The results below are calculated by density functional theory, and not measured. Each follows the name of its functional. The learned potential PET-MAD relaxed 141 starting structures. From its lowest and displacements of the best, r²SCAN in our DFT code (PAW, 500 eV, Gaussian smearing of 0.1 eV) relaxed 23 to 0.02 eV/Å on a shifted 3×3 k-mesh, and gave the listed sites' values on 7×7. The cell keeps the clean superlattice's size. HSE06, also in our DFT code, ran on the whole cell at r²SCAN's structures. Its value is its difference from r²SCAN on 2×2, added to r²SCAN's. Taking that on 2×2 with another shift instead moves the energies and shifts that are given by up to 0.02 eV. Band edges are the bulk crystal's in the same functional, placed in the cell by the potential at its atoms. A site has spin only where a moment is given, but HSE06 also allows it on the others that have no wide gap. Nothing has spin–orbit coupling.", "check_against_measurements": "Eight partition energies, of B, P and As between Si or Ge and SiGe and of Be and Zn at junctions on GaAs and InP, were compared with values worked out from measured concentrations, after scaling to the measured alloy where that differed. r²SCAN had the preferred side right in all eight and missed them by 0.05 eV (root mean square), and HSE06 by 0.07 eV, against 0.12 eV for guessing no preference. Arsenic was tested only against Ge, and the values on Si are means over two ordered alloys, of which that with 25% Ge gave P no preference. No measurement tested the segregation energies to the interface itself, the shifts, the offsets, any interstitial, any other dopant or host, or any other sort of junction.", "numerical_checks": "In 13 cases at such junctions, r²SCAN single points in VASP came within 0.02 eV of our DFT code's for one segregation energy each and any shift, and a finer k-mesh moved those by up to 0.02 eV. A longer search found no lower site for that energy. In eight more, with Li, Na, Cu, Br, Tl, Pb, Sc and Cd, r²SCAN in VASP came within 0.03 eV.", "limits": "This is one ordered interface at 0 K, with one dopant atom in each cell. It has no steps, dislocations, vacancies, clusters or second phases, which can dominate a real sample, and nothing tests whether so much of the dopant would dissolve.", "interface": "Calculated figures here are r²SCAN's, unless another method is named. The cell is a coherent (001) superlattice of 28 Å of In₀.₅Ga₀.₅P and 28 Å of In₀.₅Al₀.₅P, in the zinc-blende structure, at r²SCAN's lattice constant of In₀.₅Ga₀.₅P (a = 5.679 Å). The In₀.₅Al₀.₅P is compressed by 0.1% in the plane. The In₀.₅Ga₀.₅P is an ordered stand-in for the random alloy, in which every P has two In and two Ga neighbours. Its cations have the CuAu order, along an axis in the interface's plane. The In₀.₅Al₀.₅P is an ordered stand-in for the random alloy, in which every P has two In and two Al neighbours. Its cations have the CuAu order, along an axis in the interface's plane. The two crystals share a plane of P at each interface, which is counted with the crystal below it. The atoms and the period were relaxed in r²SCAN from the ideal lattice's sites. No intermixed or stepped interface was tried, and there are no dislocations.", "definitions": "The segregation energy is that of the cell with Mn on the lowest site found at the interface, less that with it on the lowest found in one side's interior, both in place of Al, Ga or In. It is negative where the dopant prefers the interface, which reaches from about 4.5 Å under the boundary to 3.6 Å over it. The boundary is the height at which In₀.₅Ga₀.₅P, below, meets In₀.₅Al₀.₅P. The energies in sites count from that lowest site at the interface. Every cell is neutral and has one dopant, so in an interior too the dopants form a sheet. Its carriers can pass to the other side, 1 to 2 nm away, so that reference isn't a bulk crystal's at a set Fermi level. The shift is the rise that the dopant gives to the bands of In₀.₅Al₀.₅P against those of In₀.₅Ga₀.₅P, from the electrostatic potential at each side's deep atoms, followed along its slope to the boundary. Only one of the cell's two interfaces is doped. An offset is the edge of In₀.₅Al₀.₅P less that of In₀.₅Ga₀.₅P. Sites that replace different atoms are compared at the chemical potentials that the crystals InP, GaP and AlP set. It wasn't tried in place of P or as an interstitial, where it may lie lower.", "warnings": ["There is no value at a lower density, so how far the results are from a lone dopant's is untested."], "dopant_density_in_1e14_per_cm2": 1.55, "segregation_energy_eV": {"from the interior of In₀.₅Ga₀.₅P": {"r2SCAN": 0.02, "HSE06": 0.01}, "from the interior of In₀.₅Al₀.₅P": {"r2SCAN": -0.1, "HSE06": -0.08}}, "band_offset_shift_eV": {"r2SCAN": null, "HSE06": null}, "lowest_site_at_the_interface": {"relaxed_in": "r2SCAN", "place": "the fourth atomic layer of In₀.₅Ga₀.₅P", "sort": "in place of Ga", "height_over_the_boundary_A": -4.3, "neighbours": "4 P at 2.41 Å", "replaces_atom": 67, "moment_muB": {"r2SCAN": 4.0}}, "partition_energy_eV": {"inside In₀.₅Al₀.₅P less inside In₀.₅Ga₀.₅P": {"r2SCAN": 0.12, "HSE06": 0.09}}, "band_offsets_eV": {"r2SCAN": {"clean": {"valence": -0.23, "conduction": 0.32}}, "HSE06": {"clean": {"valence": -0.23, "conduction": 0.28}}}, "sites": [{"relaxed_in": "r2SCAN", "place": "the interior of In₀.₅Ga₀.₅P", "sort": "in place of In", "height_over_the_boundary_A": -15.6, "neighbours": "4 P at 2.40 Å", "replaces_atom": 33, "moment_muB": {"r2SCAN": 4.0}, "counts_as_the_interface": false, "energy_eV": {"r2SCAN": 0.1}}, {"relaxed_in": "r2SCAN", "place": "the interior of In₀.₅Ga₀.₅P", "sort": "in place of Ga", "height_over_the_boundary_A": -15.6, "neighbours": "4 P at 2.41 Å", "replaces_atom": 35, "moment_muB": {"r2SCAN": 4.0}, "counts_as_the_interface": false, "energy_eV": {"r2SCAN": -0.02, "HSE06": -0.01}}, {"relaxed_in": "r2SCAN", "place": "the eighth atomic layer of In₀.₅Ga₀.₅P", "sort": "in place of Ga", "height_over_the_boundary_A": -9.9, "neighbours": "4 P at 2.41 Å", "replaces_atom": 51, "moment_muB": {"r2SCAN": 4.0}, "counts_as_the_interface": false, "energy_eV": {"r2SCAN": -0.01}}, {"relaxed_in": "r2SCAN", "place": "the fourth atomic layer of In₀.₅Ga₀.₅P", "sort": "in place of Ga", "height_over_the_boundary_A": -4.3, "neighbours": "4 P at 2.41 Å", "replaces_atom": 67, "moment_muB": {"r2SCAN": 4.0}, "counts_as_the_interface": true, "energy_eV": {"r2SCAN": 0.0, "HSE06": 0.0}, "band_offset_shift_eV": {"r2SCAN": null, "HSE06": null}}, {"relaxed_in": "r2SCAN", "place": "the fourth atomic layer of In₀.₅Ga₀.₅P", "sort": "in place of In", "height_over_the_boundary_A": -4.3, "neighbours": "4 P at 2.40 Å", "replaces_atom": 65, "moment_muB": {"r2SCAN": 4.0}, "counts_as_the_interface": true, "energy_eV": {"r2SCAN": 0.11}, "band_offset_shift_eV": {"r2SCAN": 0.0}}, {"relaxed_in": "r2SCAN", "place": "the second atomic layer of In₀.₅Ga₀.₅P", "sort": "in place of Ga", "height_over_the_boundary_A": -1.4, "neighbours": "4 P at 2.41 Å", "replaces_atom": 75, "moment_muB": {"r2SCAN": 4.0}, "counts_as_the_interface": true, "energy_eV": {"r2SCAN": 0.02, "HSE06": 0.01}, "band_offset_shift_eV": {"r2SCAN": null, "HSE06": null}}, {"relaxed_in": "r2SCAN", "place": "the first atomic layer of In₀.₅Al₀.₅P", "sort": "in place of Al", "height_over_the_boundary_A": 1.4, "neighbours": "4 P at 2.41 Å", "replaces_atom": 83, "moment_muB": {"r2SCAN": 4.0}, "counts_as_the_interface": true, "energy_eV": {"r2SCAN": 0.06}, "band_offset_shift_eV": {"r2SCAN": null}}, {"relaxed_in": "r2SCAN", "place": "the interior of In₀.₅Al₀.₅P", "sort": "in place of Al", "height_over_the_boundary_A": 12.8, "neighbours": "4 P at 2.41 Å", "replaces_atom": 115, "moment_muB": {"r2SCAN": 4.0}, "counts_as_the_interface": false, "energy_eV": {"r2SCAN": 0.1, "HSE06": 0.08}}, {"relaxed_in": "r2SCAN", "place": "the interior of In₀.₅Al₀.₅P", "sort": "in place of In", "height_over_the_boundary_A": 12.8, "neighbours": "4 P at 2.41 Å", "replaces_atom": 113, "moment_muB": {"r2SCAN": 4.0}, "counts_as_the_interface": false, "energy_eV": {"r2SCAN": 0.23}}], "change_in_an_electrons_potential_energy": {"about": "In r²SCAN, with the dopant on that lowest site: the median over the other atoms in slices of 4 Å, against the deep atoms of In₀.₅Ga₀.₅P.", "height_over_the_boundary_A": [-26, -22, -18, -14, -10, -6, -1, 2, 6, 10, 14, 18, 22, 26, 28], "eV": [-0.01, -0.01, -0.01, 0.0, 0.02, 0.05, 0.06, 0.04, 0.03, 0.02, 0.01, 0.01, 0.0, 0.0, -0.01]}, "why_null": ["For r²SCAN's shift, HSE06's shift and a shift in sites: the doped cell has a partly filled band or bent bands, so that the shift depends on where it's read."], "structures": {"about": "Cartesian positions in Å, both relaxed in r²SCAN. The doped one has the lowest site at the interface, and began from PET-MAD's relaxed structure. Atoms count from 1.", "cell": [[8.032, 0.0, 0.0], [0.0, 8.032, 0.0], [0.0, 0.0, 56.7948]], "boundary_z": 27.65, "clean": ["In 0.000 -0.001 0.709", "In 4.016 4.017 0.709", "Ga 4.015 0.001 0.718", "Ga 0.000 4.015 0.718", "P 2.092 -0.088 2.131", "P 6.108 3.928 2.131", "P 5.939 0.087 2.131", "P 1.923 4.103 2.131", "In 2.006 2.008 3.546", "In 6.024 6.024 3.546", "Ga 2.008 6.024 3.549", "Ga 6.022 2.008 3.549", "P 4.099 1.923 4.965", "P 0.085 5.938 4.965", "P 3.931 6.111 4.965", "P -0.088 2.094 4.965", "In -0.001 0.000 6.382", "In 4.013 4.017 6.383", "Ga 4.015 0.001 6.382", "Ga -0.002 4.016 6.383", "P 2.093 -0.084 7.800", "P 6.108 3.932 7.800", "P 5.936 0.088 7.800", "P 1.920 4.103 7.800", "In 2.003 2.009 9.218", "In 6.021 6.026 9.218", "Ga 2.006 6.026 9.217", "Ga 6.019 2.010 9.217", "P 4.098 1.927 10.635", "P 0.083 5.941 10.635", "P 3.927 6.114 10.635", "P -0.090 2.097 10.635", "In -0.005 0.003 12.053", "In 4.010 4.020 12.053", "Ga 4.011 0.005 12.052", "Ga -0.005 4.019 12.052", "P 2.089 -0.079 13.470", "P 6.104 3.936 13.470", "P 5.933 0.092 13.470", "P 1.916 4.108 13.471", "In 2.001 2.014 14.888", "In 6.017 6.030 14.887", "Ga 2.002 6.031 14.888", "Ga 6.017 2.014 14.887", "P 4.095 1.931 16.305", "P 0.079 5.945 16.305", "P 3.924 6.118 16.305", "P -0.093 2.101 16.305", "In -0.006 0.007 17.723", "In 4.009 4.025 17.724", "Ga 4.009 0.009 17.723", "Ga -0.008 4.023 17.723", "P 2.088 -0.077 19.141", "P 6.103 3.939 19.141", "P 5.931 0.095 19.140", "P 1.914 4.110 19.140", "In 2.003 2.016 20.559", "In 6.019 6.033 20.559", "Ga 2.002 6.032 20.558", "Ga 6.018 2.016 20.558", "P 4.097 1.931 21.976", "P 0.081 5.945 21.976", "P 3.924 6.117 21.976", "P -0.092 2.100 21.976", "In -0.002 0.006 23.395", "In 4.012 4.024 23.395", "Ga 4.012 0.008 23.391", "Ga -0.005 4.022 23.392", "P 2.093 -0.081 24.811", "P 6.108 3.936 24.811", "P 5.933 0.088 24.809", "P 1.916 4.102 24.810", "In 2.009 2.010 26.233", "In 6.024 6.029 26.233", "Ga 2.007 6.026 26.224", "Ga 6.024 2.011 26.223", "P 4.107 1.921 27.649", "P 0.090 5.936 27.649", "P 3.925 6.110 27.648", "P -0.090 2.093 27.648", "In 0.003 -0.001 29.070", "In 4.018 4.015 29.071", "Al 4.018 -0.002 29.066", "Al 0.001 4.014 29.065", "P 2.102 -0.095 30.490", "P 6.117 3.923 30.490", "P 5.936 0.083 30.490", "P 1.918 4.098 30.490", "In 2.013 2.001 31.914", "In 6.028 6.019 31.915", "Al 2.011 6.017 31.911", "Al 6.028 2.003 31.911", "P 4.112 1.911 33.335", "P 0.095 5.926 33.335", "P 3.929 6.106 33.335", "P -0.086 2.091 33.335", "In 0.005 -0.007 34.757", "In 4.020 4.008 34.758", "Al 4.022 -0.008 34.756", "Al 0.004 4.008 34.757", "P 2.104 -0.099 36.179", "P 6.119 3.917 36.179", "P 5.939 0.081 36.179", "P 1.922 4.098 36.180", "In 2.014 1.999 37.602", "In 6.029 6.015 37.602", "Al 2.014 6.016 37.601", "Al 6.029 1.999 37.601", "P 4.112 1.910 39.024", "P 0.096 5.926 39.024", "P 3.931 6.107 39.024", "P -0.085 2.091 39.024", "In 0.004 -0.007 40.446", "In 4.019 4.009 40.446", "Al 4.021 -0.008 40.447", "Al 0.003 4.009 40.446", "P 2.103 -0.096 41.868", "P 6.117 3.920 41.868", "P 5.938 0.085 41.869", "P 1.921 4.101 41.868", "In 2.010 2.003 43.290", "In 6.026 6.019 43.291", "Al 2.010 6.019 43.290", "Al 6.027 2.003 43.291", "P 4.109 1.914 44.712", "P 0.092 5.930 44.712", "P 3.928 6.111 44.713", "P -0.088 2.096 44.714", "In 0.000 -0.004 46.135", "In 4.015 4.013 46.134", "Al 4.017 -0.002 46.135", "Al 0.000 4.014 46.135", "P 2.098 -0.090 47.557", "P 6.114 3.926 47.557", "P 5.935 0.091 47.558", "P 1.918 4.107 47.557", "In 2.007 2.008 48.979", "In 6.024 6.025 48.979", "Al 2.008 6.024 48.980", "Al 6.024 2.009 48.980", "P 4.106 1.918 50.401", "P 0.090 5.934 50.402", "P 3.926 6.117 50.402", "P -0.091 2.101 50.402", "In 0.000 0.001 51.822", "In 4.015 4.017 51.822", "Al 4.016 0.002 51.826", "Al -0.001 4.018 51.826", "P 2.096 -0.091 53.247", "P 6.112 3.926 53.247", "P 5.935 0.094 53.246", "P 1.919 4.109 53.246", "In 2.008 2.009 54.666", "In 6.023 6.026 54.666", "Al 2.007 6.025 54.671", "Al 6.024 2.010 54.672", "P 4.102 1.918 56.089", "P 0.085 5.933 56.088", "P 3.929 6.115 56.088", "P -0.087 2.098 56.088"], "doped": ["In 0.005 -0.005 0.703", "In 4.021 4.011 0.703", "Ga 4.021 -0.006 0.712", "Ga 0.005 4.010 0.712", "P 2.097 -0.093 2.124", "P 6.113 3.923 2.124", "P 5.945 0.082 2.124", "P 1.929 4.098 2.124", "In 2.014 2.002 3.539", "In 6.029 6.018 3.539", "Ga 2.014 6.018 3.541", "Ga 6.030 2.002 3.541", "P 4.107 1.916 4.957", "P 0.091 5.932 4.957", "P 3.936 6.105 4.957", "P -0.080 2.088 4.957", "In 0.006 -0.006 6.373", "In 4.022 4.010 6.373", "Ga 4.022 -0.006 6.374", "Ga 0.006 4.010 6.373", "P 2.099 -0.092 7.790", "P 6.116 3.925 7.790", "P 5.945 0.080 7.790", "P 1.928 4.096 7.790", "In 2.014 2.002 9.207", "In 6.031 6.018 9.207", "Ga 2.014 6.018 9.206", "Ga 6.031 2.002 9.206", "P 4.109 1.917 10.622", "P 0.092 5.932 10.624", "P 3.936 6.103 10.622", "P -0.079 2.088 10.624", "In 0.007 -0.006 12.041", "In 4.023 4.010 12.040", "Ga 4.023 -0.006 12.038", "Ga 0.007 4.010 12.042", "P 2.103 -0.089 13.455", "P 6.116 3.923 13.458", "P 5.943 0.077 13.455", "P 1.930 4.097 13.458", "In 2.015 2.004 14.876", "In 6.033 6.017 14.876", "Ga 2.021 6.022 14.872", "Ga 6.026 1.998 14.872", "P 4.107 1.916 16.295", "P 0.101 5.936 16.285", "P 3.941 6.105 16.295", "P -0.085 2.083 16.285", "In 0.008 -0.007 17.711", "In 4.025 4.011 17.714", "Ga 4.024 -0.006 17.717", "Ga 0.008 4.010 17.691", "P 2.098 -0.099 19.131", "P 6.131 3.951 19.114", "P 5.950 0.089 19.131", "P 1.918 4.071 19.113", "In 2.051 1.990 20.565", "In 6.000 6.033 20.564", "Ga 1.980 5.987 20.522", "Ga 6.068 2.034 20.525", "P 4.177 1.916 21.947", "P 0.071 5.933 21.975", "P 3.872 6.109 21.943", "P -0.054 2.083 21.976", "In 0.008 -0.008 23.412", "In 4.026 4.014 23.389", "Mn 4.029 -0.006 23.391", "Ga 0.010 4.008 23.396", "P 2.111 -0.160 24.842", "P 6.120 3.953 24.819", "P 5.940 0.145 24.847", "P 1.932 4.067 24.819", "In 2.032 1.962 26.233", "In 6.018 6.055 26.236", "Ga 1.984 5.982 26.264", "Ga 6.066 2.038 26.266", "P 4.125 1.919 27.665", "P 0.072 5.919 27.681", "P 3.924 6.101 27.664", "P -0.053 2.098 27.681", "In 0.008 -0.007 29.088", "In 4.025 4.010 29.089", "Al 4.024 -0.006 29.079", "Al 0.010 4.008 29.104", "P 2.108 -0.092 30.507", "P 6.120 3.913 30.516", "P 5.940 0.079 30.508", "P 1.930 4.106 30.517", "In 2.014 2.003 31.932", "In 6.033 6.015 31.932", "Al 2.020 6.024 31.933", "Al 6.027 1.995 31.933", "P 4.111 1.910 33.356", "P 0.100 5.929 33.353", "P 3.936 6.110 33.356", "P -0.085 2.091 33.353", "In 0.007 -0.006 34.775", "In 4.023 4.010 34.775", "Al 4.023 -0.006 34.777", "Al 0.007 4.010 34.773", "P 2.105 -0.097 36.197", "P 6.122 3.921 36.195", "P 5.941 0.085 36.197", "P 1.924 4.100 36.195", "In 2.015 2.002 37.617", "In 6.030 6.018 37.617", "Al 2.014 6.018 37.617", "Al 6.031 2.003 37.617", "P 4.113 1.913 39.038", "P 0.097 5.928 39.038", "P 3.932 6.109 39.038", "P -0.084 2.093 39.038", "In 0.006 -0.005 40.458", "In 4.022 4.011 40.458", "Al 4.022 -0.005 40.458", "Al 0.006 4.011 40.459", "P 2.105 -0.096 41.879", "P 6.120 3.920 41.879", "P 5.940 0.085 41.879", "P 1.924 4.101 41.880", "In 2.014 2.003 43.299", "In 6.030 6.019 43.299", "Al 2.014 6.019 43.300", "Al 6.030 2.003 43.300", "P 4.112 1.912 44.721", "P 0.096 5.928 44.720", "P 3.932 6.109 44.721", "P -0.084 2.093 44.720", "In 0.006 -0.005 46.140", "In 4.022 4.011 46.141", "Al 4.022 -0.005 46.141", "Al 0.006 4.011 46.141", "P 2.104 -0.096 47.562", "P 6.120 3.920 47.562", "P 5.940 0.085 47.562", "P 1.924 4.101 47.562", "In 2.014 2.003 48.982", "In 6.029 6.019 48.982", "Al 2.014 6.019 48.983", "Al 6.030 2.003 48.982", "P 4.112 1.912 50.403", "P 0.095 5.928 50.403", "P 3.931 6.110 50.403", "P -0.084 2.094 50.403", "In 0.005 -0.005 51.822", "In 4.021 4.011 51.822", "Al 4.021 -0.005 51.825", "Al 0.005 4.011 51.825", "P 2.102 -0.097 53.245", "P 6.118 3.919 53.245", "P 5.941 0.086 53.245", "P 1.925 4.102 53.245", "In 2.013 2.003 54.662", "In 6.029 6.019 54.662", "Al 2.013 6.019 54.668", "Al 6.029 2.003 54.668", "P 4.107 1.912 56.084", "P 0.092 5.928 56.084", "P 3.935 6.109 56.084", "P -0.081 2.093 56.084"]}, "run_times": ["r²SCAN relaxation in our DFT code, 24 runs (160 atoms): 151 to 928 s each on 16 vCPUs (AMD EPYC).", "search of the dopant's sites with the learned potential PET-MAD (160 atoms): 289 s on 16 vCPUs (AMD EPYC).", "r²SCAN single point in our DFT code, 14 runs (2 to 160 atoms): 5 to 172 s each on 16 vCPUs (AMD EPYC, Intel Xeon).", "r²SCAN single point in our DFT code, 9 runs (160 atoms): 351 to 1,211 s each on 60 vCPUs (AMD EPYC, Intel Xeon).", "r²SCAN single point in our DFT code (160 atoms): 320 s on 32 vCPUs (AMD EPYC).", "HSE06 single point in our DFT code, 3 runs (2 to 160 atoms): 8 to 191 s each on 16 vCPUs (AMD EPYC).", "HSE06 single point in our DFT code, 10 runs (160 atoms): 75 to 316 s each on 32 vCPUs (AMD EPYC).", "r²SCAN band edges of a bulk crystal in our DFT code, 4 runs (8 atoms): 6 to 13 s each on 16 vCPUs (AMD EPYC).", "HSE06 band edges of a bulk crystal in our DFT code, 2 runs (8 atoms): 25 to 29 s each on 16 vCPUs (AMD EPYC)."]}